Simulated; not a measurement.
{"formula": "Mg2Ag8Sn", "space_group": "C2/m", "property": "Bader charges", "method": {"name": "r²SCAN, with Bader's analysis of the density", "program": "our DFT code", "known_error": "In our tests on over 100 crystals, our DFT code's and VASP's mean charges of an element differed by 0.01 e in the median, and by about 0.3 e at most, in perchlorates, where our DFT code's match a calculation with all the electrons."}, "notes": ["Sites are numbered by element in the order of the structure's list, and are given only where an element's atoms differ by 0.05 e or more.", "A Bader charge is not an oxidation state: in a salt it's usually smaller, and in an alloy it also counts how the atoms share the space.", "Our own script averages the atoms' charges, and gives any maximum of the density on a bond between two like atoms of a non-metal or metalloid to those atoms.", "Electrons between the atoms, as in an electride, count as an atom's unless the density has a maximum there.", "The values leave out spin–orbit coupling.", "The remaining notes are on the crystal's structure and ground state.", "r²SCAN puts grey tin, the reference for Sn, about 0.1 eV per atom too far below white tin, the metal (against the real difference in Mehl et al., arXiv:2010.07168). So a metal's formation energy can be about 0.1 eV too high for each Sn atom, as our fit to measured intermetallics also finds, with a wide scatter. That changes its energy above the hull only where elemental Sn is a competing phase."], "values": {"mean_charges_e": {"Mg": 1.55, "Ag": -0.42, "Sn": 0.28}, "charges_of_unlike_sites_e": {"Ag1": -0.5, "Ag2": -0.44, "Ag3": -0.55, "Ag4": -0.2}, "mean_basin_volumes_Å3": {"Mg": 6.4, "Ag": 20.6, "Sn": 20.4}}, "structure": {"cell": {"a": 14.874, "b": 4.211, "c": 6.569, "beta": 105.5}, "sites": [["Mg", "4i", 0.2776, 0, 0.3515], ["Ag", "4i", 0.0944, 0, 0.4555], ["Ag", "4i", 0.1811, 0, 0.9073], ["Ag", "4i", 0.3571, 0, 0.81], ["Ag", "4i", 0.4571, 0, 0.2792], ["Sn", "2a", 0, 0, 0]], "relaxed_in": "r²SCAN", "starting_structure": "a calculated one from the Alexandria database"}, "ground_state": {"method": "r²SCAN", "program": "our DFT code", "energy_above_hull_meV_per_atom": 27, "magnetic_order": "none"}, "run_times": {"this_property": ["Our DFT code, r²SCAN single point with Bader charges (11 atoms, 450 k-points): 10 s on 16 vCPUs (AMD EPYC)."]}}